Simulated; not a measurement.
{"formula": "Ca2SnS3", "space_group": "Immm", "property": "lattice thermal conductivity", "of": {"temperature_K": 300}, "method": {"name": "harmonic phonons by finite displacements in r²SCAN", "program": "Our DFT code for the forces and phonopy 4.13 for the interpolation, with our own scripts for the force constants and sums", "known_error": "In our tests of r²SCAN, 11 of 136 crystals with a measured structure had an imaginary mode, and in 7 crystals whose lowest mode was at 20i to 73i cm⁻¹, VASP's lay within 9 cm⁻¹ of it."}, "notes": ["Wavevectors q are in the reciprocal axes of the conventional cell.", "The values leave out spin–orbit coupling.", "The remaining notes are on the crystal's structure and ground state.", "The gap in r²SCAN is typically 20 to 30% too narrow, by our tests."], "caution": "Some of these results are doubtful; see the notes after them.", "values": {"conductivity_W_per_m_K": null}, "structure": {"cell": {"a": 4.057, "b": 5.744, "c": 12.265}, "sites": [["Ca", "4i", 0, 0, 0.3345], ["Sn", "2a", 0, 0, 0], ["S", "2d", 0.5, 0, 0.5], ["S", "4j", 0.5, 0, 0.1721]], "relaxed_in": "r²SCAN", "starting_structure": "a calculated one from the Alexandria database"}, "ground_state": {"method": "r²SCAN", "program": "our DFT code", "energy_above_hull_meV_per_atom": 54, "magnetic_order": "none"}, "notes_on_the_results": {"notes": ["No conductivity was calculated, since the Boltzmann equation needs every phonon to be real.", "There are imaginary modes at 5 of the 12 wavevectors that were calculated. The lowest calculated mode is 88i cm⁻¹ at q = (1/2, 0, 1/2). It has 81% of its kinetic energy on S and 19% on Sn, and moves the atoms mostly along b. S moves furthest. So the crystal would distort at 0 K, unless zero-point motion prevents it. Heat can make such a structure stable, which harmonic phonons can't show."]}, "run_times": {"this_property": ["Our DFT code, r²SCAN single point, 9 runs (6 atoms, 256 k-points): 10 to 25 s each on 4 vCPUs (AMD EPYC), summing to 3.0 min.", "Our DFT code, r²SCAN single point, 56 runs: from 7 s (12 atoms, 128 k-points) to 31 s (24 atoms, 64 k-points) on 16 vCPUs (AMD EPYC), summing to 18 min.", "Our DFT code, r²SCAN DFPT permittivity and Born charges with their ground state (6 atoms, 120 k-points, 540-point k-mesh for the density and further k-points of its own for the field's response): 35 s on 16 vCPUs (AMD EPYC).", "phonopy, phonon spectrum and thermal properties from given force constants (6 atoms): 2 s on 4 vCPUs (AMD EPYC).", "phonopy, phonon density of states from given force constants (6 atoms): 2 s on 4 vCPUs (AMD EPYC).", "Together these used 5.2 vCPU-hours."]}}